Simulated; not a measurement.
{"material": "amorphous SiO₂/largely crystalline HfO₂ with an oxide layer of 75% Dy and 25% Sm", "family": "dipole layers between amorphous silica and largely crystalline hafnia", "design": {"dopant": "Dy", "codopant": "Sm", "share": 25}, "added_cations_1e14_per_cm2": {"Dy": 5.44, "Sm": 1.81}, "method": "Learned potentials made this structure. NEP89 quenched the two films, and PET-MAD relaxed them, and then, with every mass set to 25 u, melted the middle of the stack at 5000 K, held it at 3200 K for 4.5 ps, cooled it to 1400 K in 9 ps and then to 100 K, and relaxed it. r²SCAN in our DFT code at 500 eV (PAW, Γ point, dipole correction) then relaxed it for up to 12 steps, towards 0.12 eV/Å. Atoms tagged 0 stayed where the potentials put them, and those tagged 2 moved as one body. The undoped stacks' and crystalline oxides' values were calculated beforehand in our DFT code, with the same PAW files. A threshold shift is the vacuum step of a blank, which is the same stack with a layer of HfO₂, less this stack's. The learned potential is poor for open 4f shells, so it melted Y in place of Dy, and only the DFT relaxation tells the two apart. There Dy is trivalent, with its 4f electrons held in the core, so their levels are left out of the gap. The learned potential is poor for open 4f shells, so it melted Y in place of Sm, and only the DFT relaxation tells the two apart. There Sm is trivalent, with its 4f electrons held in the core, so their levels are left out of the gap.", "check_against_measurements": "This method missed its check: for six elements, differences between mean shifts were 0.32 V off, where 0.25 was allowed and predicting no change gives 0.44. That supports a large change's direction, and not its size. The other quantities are unchecked. Measured with Dy alone, in other stacks: about −0.25 V from a 1 nm cap, of which an unknown share reached the interface (Van Elshocht et al., Journal of Vacuum Science and Technology B 27, 209, 2009). No measured shift was compared for Sm.", "limits": "There is no silicon channel, gate metal or fixed charge, and the layer was put at the interface by hand. The potentials have no explicit long-range electrostatics. PET-MAD's energies favour large dipoles more than r²SCAN's do, so it probably exaggerates differences between layers. The slab's free faces can set its gap. The melt's height is fixed by an assumed volume for each oxide, which the added thickness mostly repeats.", "note": "This is one small glass. Its step scatters from glass to glass by 0.6 to 1.2 V, depending on the layer, so only the mean of many is a prediction. A state's shares are as our DFT code divides it among the atoms, and another division would give other shares.", "caution": "Some of these results are doubtful; see the notes after them.", "zero_of_the_shifts": "The blank only adds HfO₂ to HfO₂, which should shift nothing, yet its vacuum step lies 0.26 ± 0.05 V from that of the stack with no layer, for an unknown cause. So the zero of these shifts is unsure by about that much, and those from the blank were mostly more negative than the measured ones.", "threshold_shift_of_all_cells_V": {"mean": -0.396, "standard_error": 0.062, "cells": 128, "mean_from_the_stack_with_no_layer": -0.131}, "r2SCAN": {"vacuum_step_hafnia_less_silica_eV": -1.213, "slab_gap_eV": 4.163, "highest_filled_state_shares": {"Si": 0.0, "O": 0.95, "Hf": 0.01, "Dy": 0.03, "Sm": 0.01}, "lowest_empty_state_shares": {"Si": 0.0, "O": 0.42, "Hf": 0.57, "Dy": 0.01, "Sm": 0.0}, "threshold_shift_V": -0.331, "largest_force_left_eV_per_angstrom": 0.075, "dopants": {"Dy": {"effective_coordination_number": 4.92, "oxygen_bond_angstrom": 2.241, "share_of_its_oxygens_on_Si": 0.13, "share_of_its_oxygens_on_Hf": 0.78}, "Sm": {"effective_coordination_number": 4.7, "oxygen_bond_angstrom": 2.282, "share_of_its_oxygens_on_Si": 0.2, "share_of_its_oxygens_on_Hf": 0.5}}, "Si_O_Si_bridges": 44, "oxygens_on_one_Si": 8, "O_O_bonds": 0}, "structure_from_the_learned_potentials": {"cell_angstrom": [10.5, 10.5, 29.0], "elements": "Si O Si Si Si O O O O Si O O Si O O O O O Si O O Si O O Si Si O Si O Si O O O O Si O O Si O Si O O O Si Si O Si Si Si O Si O O O Si O O O O O O O O Si O O O O O Si O O Hf O Hf O O O O O O Hf O O O Hf Hf O Hf O O Hf Hf Hf O O Hf O Hf O O Hf Hf Hf O Hf O O O Hf O O Hf Hf Hf O O O O O O Hf O O Hf O O O O O O O O O O Hf O O Hf Hf O O O O Dy Dy O Sm Dy O O Dy O O O O O Dy O Dy Sm O O O", "tags": "00001001110001000001110011011001110110111000011011000011100110111100100022121212221221212222211121112112212222112212212112211122222111111211111111111111111111111111", "positions_angstrom": [[8.664, 9.329, 6.086], [10.185, 8.838, 6.026], [7.684, 6.596, 5.94], [7.259, 2.282, 8.365], [7.954, 8.761, 11.347], [2.057, 10.131, 6.008], [5.978, 1.662, 7.572], [0.335, 6.096, 11.996], [4.678, 6.5, 12.392], [2.858, 2.424, 8.883], [9.453, 3.037, 5.093], [3.985, 9.291, 7.483], [4.941, 5.082, 6.113], [9.928, 10.313, 9.046], [10.035, 4.465, 7.342], [1.264, 8.725, 8.071], [8.048, 9.364, 7.606], [1.68, 3.224, 8.139], [7.469, 8.053, 8.406], [4.012, 9.424, 12.503], [3.777, 7.405, 9.73], [0.034, 7.638, 11.868], [6.226, 5.941, 5.596], [8.746, 0.332, 5.476], [5.33, 4.359, 8.997], [4.122, 6.26, 10.919], [8.416, 2.32, 7.25], [9.139, 0.714, 10.142], [4.247, 3.178, 9.066], [5.539, 1.998, 6.026], [4.389, 0.881, 5.756], [0.316, 4.979, 14.471], [1.12, 3.737, 12.243], [7.832, 1.45, 9.605], [3.386, 0.126, 6.797], [2.383, 2.172, 10.399], [0.474, 4.808, 9.797], [2.026, 5.938, 5.96], [8.599, 10.237, 11.313], [5.283, 9.864, 11.598], [6.819, 3.74, 8.889], [6.88, 1.986, 5.103], [7.811, 8.13, 5.338], [4.512, 8.522, 8.784], [0.859, 4.606, 8.256], [10.269, 1.677, 10.781], [1.305, 1.212, 11.072], [1.22, 8.806, 6.45], [1.211, 4.988, 11.228], [5.295, 5.284, 10.298], [9.922, 4.499, 5.713], [8.8, 5.603, 5.317], [1.813, 5.718, 7.561], [5.887, 7.891, 8.265], [1.228, 3.7, 13.883], [2.724, 5.423, 10.954], [5.828, 0.763, 12.129], [4.932, 5.23, 7.716], [3.539, 5.602, 5.494], [8.953, 7.881, 12.29], [1.572, 0.987, 12.631], [0.9, 5.006, 5.196], [0.187, 8.073, 10.323], [0.657, 9.322, 9.423], [7.937, 8.042, 9.922], [4.971, 9.643, 9.986], [4.967, 3.49, 5.802], [1.839, 7.519, 5.707], [0.125, 2.589, 14.408], [8.409, 1.913, 5.679], [7.998, 6.759, 7.554], [3.024, 1.074, 8.04], [6.132, 5.267, 22.382], [7.244, 3.517, 22.091], [4.601, 0.2, 19.779], [9.966, 0.015, 21.894], [10.205, 7.969, 15.555], [7.575, 1.768, 23.905], [5.785, 1.232, 15.627], [4.766, 1.764, 23.857], [9.964, 3.51, 21.889], [3.468, 0.014, 23.48], [8.046, 5.913, 14.194], [1.996, 0.014, 22.088], [7.246, 0.019, 22.092], [6.846, 8.762, 17.978], [0.881, 1.764, 22.37], [3.741, 4.54, 18.603], [0.882, 8.764, 22.373], [2.324, 8.765, 23.903], [2.323, 1.767, 23.896], [8.72, 3.514, 23.478], [0.882, 5.263, 22.371], [9.944, 3.515, 19.759], [8.328, 10.145, 18.278], [0.686, 5.331, 20.31], [6.133, 8.768, 22.38], [6.885, 8.567, 16.081], [9.725, 6.913, 19.741], [0.981, 3.571, 18.405], [4.716, 0.017, 21.897], [4.767, 6.966, 19.763], [1.966, 5.506, 18.654], [8.72, 0.017, 23.48], [7.577, 5.266, 23.907], [2.006, 1.724, 18.53], [10.018, 1.765, 23.85], [4.767, 5.266, 23.856], [1.995, 7.014, 22.089], [6.13, 1.768, 22.38], [2.239, 10.238, 15.155], [8.71, 5.009, 19.426], [3.469, 7.014, 23.481], [3.466, 3.514, 23.48], [9.862, 0.15, 19.479], [9.963, 7.013, 21.89], [4.766, 8.764, 23.853], [8.785, 2.005, 19.26], [2.323, 5.264, 23.902], [0.698, 1.665, 20.253], [5.999, 1.674, 20.238], [8.722, 7.015, 23.481], [7.576, 8.771, 23.907], [3.524, 2.026, 19.863], [5.022, 3.451, 19.734], [0.331, 6.678, 18.115], [4.715, 7.015, 21.896], [10.018, 5.263, 23.846], [4.715, 3.515, 21.898], [1.995, 3.516, 22.085], [10.018, 8.76, 23.849], [0.928, 8.464, 12.884], [0.026, 8.798, 20.095], [5.614, 7.05, 17.996], [5.646, 10.492, 18.044], [0.234, 6.228, 16.139], [2.894, 7.071, 19.439], [7.244, 7.018, 22.097], [2.288, 9.795, 13.281], [8.926, 3.969, 14.806], [5.633, 8.805, 20.136], [8.119, 7.398, 18.715], [7.448, 3.361, 13.576], [2.146, 5.636, 16.618], [7.164, 5.423, 17.707], [7.241, 1.605, 17.579], [8.741, 10.356, 14.393], [7.049, 1.232, 13.904], [6.138, 5.225, 13.594], [9.061, 5.09, 16.522], [6.221, 3.46, 18.123], [4.033, 0.271, 16.406], [5.833, 5.285, 20.264], [3.079, 10.402, 18.517], [6.519, 8.78, 12.051], [1.604, 10.221, 10.393], [0.416, 0.604, 17.802], [8.345, 8.155, 14.59], [3.112, 2.136, 16.917], [10.301, 0.718, 15.563], [3.796, 4.141, 16.227], [5.681, 4.964, 15.647], [8.568, 2.257, 15.942], [2.721, 3.688, 14.399]]}, "structure_after_r2SCAN": {"cell_angstrom": [10.5, 10.5, 29.0], "elements": "Si O Si Si Si O O O O Si O O Si O O O O O Si O O Si O O Si Si O Si O Si O O O O Si O O Si O Si O O O Si Si O Si Si Si O Si O O O Si O O O O O O O O Si O O O O O Si O O Hf O Hf O O O O O O Hf O O O Hf Hf O Hf O O Hf Hf Hf O O Hf O Hf O O Hf Hf Hf O Hf O O O Hf O O Hf Hf Hf O O O O O O Hf O O Hf O O O O O O O O O O Hf O O Hf Hf O O O O Dy Dy O Sm Dy O O Dy O O O O O Dy O Dy Sm O O O", "tags": "00001001110001000001110011011001110110111000011011000011100110111100100022121212221221212222211121112112212222112212212112211122222111111211111111111111111111111111", "positions_angstrom": [[8.664, 9.329, 6.086], [10.185, 8.838, 6.026], [7.684, 6.596, 5.94], [7.259, 2.282, 8.365], [7.886, 8.822, 11.357], [2.057, 10.131, 6.008], [5.978, 1.662, 7.572], [0.228, 6.125, 11.979], [4.533, 6.623, 12.328], [2.855, 2.423, 8.885], [9.453, 3.037, 5.093], [3.985, 9.291, 7.483], [4.941, 5.082, 6.113], [9.916, 10.324, 9.011], [10.035, 4.465, 7.342], [1.264, 8.725, 8.071], [8.048, 9.364, 7.606], [1.68, 3.224, 8.139], [7.469, 8.053, 8.406], [3.921, 9.483, 12.574], [3.714, 7.383, 9.654], [-0.073, 7.666, 11.866], [6.226, 5.941, 5.596], [8.746, 0.332, 5.476], [5.313, 4.359, 9.005], [4.013, 6.272, 10.87], [8.416, 2.32, 7.25], [9.128, 0.721, 10.112], [4.248, 3.164, 9.05], [5.539, 1.998, 6.026], [4.389, 0.881, 5.756], [-0.07, 5.019, 14.48], [0.915, 3.768, 12.264], [7.802, 1.431, 9.594], [3.386, 0.126, 6.797], [2.376, 2.191, 10.404], [0.42, 4.808, 9.782], [2.026, 5.938, 5.96], [8.605, 10.257, 11.294], [5.16, 9.899, 11.604], [6.808, 3.74, 8.898], [6.88, 1.986, 5.103], [7.811, 8.13, 5.338], [4.512, 8.522, 8.784], [0.859, 4.606, 8.256], [10.25, 1.716, 10.703], [1.269, 1.243, 11.045], [1.22, 8.806, 6.45], [1.1, 4.999, 11.238], [5.202, 5.274, 10.31], [9.922, 4.499, 5.713], [8.8, 5.603, 5.317], [1.813, 5.718, 7.561], [5.887, 7.891, 8.265], [0.874, 3.751, 13.912], [2.626, 5.414, 10.962], [5.635, 0.859, 11.996], [4.932, 5.23, 7.716], [3.539, 5.602, 5.494], [8.858, 7.924, 12.305], [1.476, 1.045, 12.614], [0.9, 5.006, 5.196], [0.12, 8.098, 10.319], [0.633, 9.328, 9.415], [7.862, 8.08, 9.942], [4.897, 9.609, 10.005], [4.967, 3.49, 5.802], [1.839, 7.519, 5.707], [-0.225, 2.615, 14.407], [8.409, 1.913, 5.679], [7.998, 6.759, 7.554], [3.024, 1.074, 8.04], [5.438, 5.339, 22.399], [6.55, 3.589, 22.109], [4.019, 0.26, 19.793], [9.271, 0.086, 21.911], [9.761, 8.067, 15.527], [6.88, 1.84, 23.923], [5.246, 1.406, 15.698], [4.072, 1.836, 23.875], [9.27, 3.582, 21.907], [2.774, 0.086, 23.498], [7.732, 6.016, 14.179], [1.302, 0.085, 22.106], [6.552, 0.091, 22.11], [6.262, 8.82, 17.907], [0.186, 1.836, 22.388], [3.134, 4.644, 18.712], [0.188, 8.836, 22.391], [1.63, 8.837, 23.921], [1.629, 1.839, 23.914], [8.026, 3.586, 23.496], [0.188, 5.335, 22.389], [9.332, 3.594, 19.773], [7.718, 10.211, 18.3], [0.043, 5.418, 20.324], [5.439, 8.84, 22.397], [6.422, 8.658, 16.018], [9.104, 6.986, 19.73], [0.386, 3.653, 18.443], [4.022, 0.089, 21.915], [4.161, 7.024, 19.762], [1.36, 5.6, 18.686], [8.025, 0.088, 23.498], [6.882, 5.337, 23.925], [1.406, 1.81, 18.573], [9.324, 1.837, 23.868], [4.072, 5.338, 23.874], [1.3, 7.086, 22.107], [5.436, 1.839, 22.398], [1.84, 10.276, 15.13], [8.1, 5.077, 19.403], [2.774, 7.085, 23.499], [2.772, 3.586, 23.498], [9.247, 0.219, 19.473], [9.269, 7.085, 21.907], [4.072, 8.836, 23.871], [8.185, 2.088, 19.242], [1.629, 5.336, 23.92], [0.067, 1.737, 20.268], [5.393, 1.741, 20.247], [8.028, 7.086, 23.499], [6.882, 8.842, 23.925], [2.933, 2.1, 19.878], [4.438, 3.525, 19.762], [-0.272, 6.754, 18.11], [4.021, 7.086, 21.914], [9.324, 5.334, 23.864], [4.021, 3.586, 21.916], [1.301, 3.588, 22.103], [9.324, 8.831, 23.867], [0.843, 8.483, 12.868], [-0.617, 8.868, 20.118], [5.023, 7.116, 17.984], [5.081, 10.553, 18.049], [-0.25, 6.319, 16.126], [2.287, 7.163, 19.464], [6.55, 7.09, 22.114], [2.14, 9.847, 13.274], [8.561, 3.993, 14.84], [4.998, 8.866, 20.163], [7.539, 7.463, 18.639], [7.088, 3.471, 13.592], [1.637, 5.749, 16.668], [6.636, 5.502, 17.646], [6.685, 1.684, 17.576], [8.366, 10.41, 14.381], [6.631, 1.318, 13.966], [5.848, 5.318, 13.609], [8.598, 5.14, 16.516], [5.568, 3.542, 18.079], [3.475, 0.416, 16.465], [5.225, 5.354, 20.297], [2.505, 10.495, 18.523], [6.459, 8.89, 12.093], [1.57, 10.237, 10.393], [-0.155, 0.648, 17.818], [7.918, 8.245, 14.527], [2.496, 2.233, 16.953], [9.92, 0.73, 15.559], [3.43, 4.251, 16.337], [5.391, 5.106, 15.68], [8.127, 2.275, 15.932], [2.355, 3.772, 14.462]]}, "notes_on_the_results": {"known_limit": "Where our DFT code holds a lanthanide's 4f shell in the core, it uses pslibrary's PAW files with an added f projector. That projector was set by agreement with VASP, so a repeat in VASP isn't wholly independent. "}, "run_times": ["melt and quench of 2 cells with the learned potential PET-MAD, 64 runs (164 atoms): 2,102 to 5,793 s each on 4 vCPUs (AMD EPYC, Intel Xeon).", "r²SCAN relaxation in our DFT code, 128 runs (164 atoms): 162 to 1,256 s each on 16 vCPUs (AMD EPYC, Intel Xeon).", "HSE06 single point in our DFT code, 4 runs (164 atoms): 432 to 1,277 s each on 16 vCPUs (AMD EPYC, Intel Xeon)."]}